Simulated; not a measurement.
{"formula": "CsPO2Cl2", "space_group": "Pnma", "property": "spin–orbit splittings at the band edges", "method": {"name": "r²SCAN with spin–orbit coupling", "program": "dft", "known_error": "In our tests on 11 semiconductors with no atom heavier than tellurium, r²SCAN's split-off energies were typically 5% under the measured ones (in Carrier and Wei, arXiv:cond-mat/0403409), while its gaps are usually too narrow, and its spin splittings have had only one test against measurement (Sakano et al., arXiv:1205.3005)."}, "notes": ["The bands, and so the gap, were made self-consistent with spin–orbit coupling, with no atom moved.", "The crystal has an inversion, which with time reversal keeps every level twofold, so no band's spins are split.", "Coordinates of k are in the reciprocal axes of the conventional cell.", "The remaining notes are on the crystal's structure and ground state.", "The gap in r²SCAN is typically 20 to 30% too narrow, by our tests."], "values": {"r²SCAN_gap_without_the_coupling_eV": 5.26, "r²SCAN_gap_with_the_coupling_eV": 5.26, "valence_top_at": "near k = (0.33, 0, 0)", "conduction_bottom_at": "Γ", "valence_spin_splitting_meV": 0, "valence_spin_splitting_coefficient_α_eV_Å": 0, "conduction_spin_splitting_meV": 0, "conduction_spin_splitting_coefficient_α_eV_Å": 0}, "structure": {"cell": {"a": 9.937, "b": 6.622, "c": 8.695}, "sites": [["Cs", "4c", 0.1309, 0.25, 0.1695], ["P", "4c", 0.1026, 0.25, 0.7208], ["O", "8d", 0.1056, 0.0534, 0.8013], ["Cl", "4c", 0.2559, 0.25, 0.5594], ["Cl", "4c", 0.4384, 0.25, 0.9263]], "relaxed_in": "r²SCAN", "starting_structure": "a guess, made by putting other elements into another crystal's structure, and relaxing or resizing it with learned potentials"}, "ground_state": {"method": "r²SCAN", "program": "dft", "energy_above_hull_meV_per_atom": 0, "magnetic_order": "none"}, "notes_on_the_results": {"notes": ["Without the coupling, neither edge is a threefold level that lies clear of the other bands, so no split-off energy is given."]}, "run_times": {"this_property": ["r²SCAN+SOC single point with band energies (24 atoms, 24 k-points, with a search for the band edges over many further k-points): 27 s on 16 vCPUs (AMD EPYC)."]}}